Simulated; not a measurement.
{"reaction": "Mo(NtBu)2Et2 → Mo(NtBu)2HEt + C2H4", "what": "β-Hydride elimination from Et in bis(tert-butylimido)diethylmolybdenum, in the gas", "ligands": {"NtBu": "tert-butylimido", "Et": "ethyl"}, "about": "Each species is calculated as one uncharged molecule in vacuum, in its lowest form found, whatever its form in a real solid, liquid or vapour. Molecules are chosen to fill series, and some have never been made.", "series": ["β-Hydride elimination from X in Mo(NtBu)2X2, in the gas"], "method": {"program": "The DFT code, in Gaussian basis sets, with all electrons and scalar relativity (X2C).", "structures": "Shapes, conformers and spins were searched with the learned potential OrbMol-v2. The lowest few of each spin were then relaxed in PBE0-D3(BJ), which also gave the harmonic vibrations. That used x2c-TZVPPall on C and H, and the energies' basis on other atoms.", "energies": "Single points on those structures, each with a search for lower electronic states, in x2c-TZVPPall (quadruple zeta from K on) with added diffuse functions, and with no counterpoise correction. Open shells are unrestricted, and so is a singlet where that lowers it. Each species has the spin that is lowest in ωB97M-V, which is the main method. ωB97M(2) is a double hybrid.", "CCSD(T)": "On restricted Hartree–Fock orbitals, in x2c-TZVPPall, plus MP2's change on going to x2c-QZVPPall with added diffuse functions. Hf to Hg instead have cc-pwCVTZ-PP and cc-pwCVQZ-PP, with core potentials. The valence is correlated, with any shells just under it, and the rest is frozen. It isn't extrapolated to a complete basis.", "thermal_terms": "An ideal gas at 1 bar, of rigid rotors with PBE0-D3(BJ)'s unscaled harmonic vibrations. The entropy of modes under about 100 cm⁻¹ is damped by Grimme's formula. Only one conformer counts, so entropies and free energies of floppy molecules are rough. All the methods share these terms, and the spin–orbit shift.", "charges_and_bond_orders": "Intrinsic charges and spin populations come from the DFT code's own form of intrinsic atomic orbitals, and bond orders are Wiberg–Mayer indices in similar orbitals.", "spin_orbit_coupling": "Its shift is that of self-consistent two-component PBE0, in a triple-zeta basis with spin–orbit core potentials on heavy atoms. A light degenerate radical has its first-order lowering instead, and a free F, Cl or Br atom has its hydride's shift plus that lowering (an atom's from the DFT code's built-in PBE atom)."}, "check_against_measurements": "This kind of step is unchecked, as the check had no such case. On 16 measured enthalpies of reductive elimination (of H2, CH4, SiH4 or a halogen, mostly from groups 13 and 14), ωB97M-V is off by a mean of 11 kJ/mol (3.7%), and passes the marks that were set beforehand.", "check_of_the_search": "Of 139 random reactions that were searched again, with 2.5 times the effort and other random starts, 0 of 263 species and 2 of 32 saddles came out over 4 kJ/mol lower. The largest fall in a barrier was 41 kJ/mol (13%). The reaction enthalpies moved by a mean of 0.1 kJ/mol (0.04%). That leaves out 1 whose repeat hadn't ended.", "products_less_reactants": {"enthalpy_at_298_K_kJ_per_mol": {"ωB97M-V": 105.6, "PBE0-D3(BJ)": 122.9, "r²SCAN-D4": 118.4, "ωB97M(2)": 107.0, "CCSD(T)": 103.6}, "agreement": "The 5 values agree on its sign. They span 19 kJ/mol, or 18% of ωB97M-V's.", "its_parts_kJ_per_mol": {"ωB97M-V electronic energy": 120.4, "spin–orbit shift": 0.1, "PBE0-D3(BJ) zero-point energy": -14.7, "heating to 298 K": -0.2}, "PBE0-D3(BJ)_entropy_at_298_K_J_per_mol_K": 152, "ωB97M-V_Gibbs_energy_at_1_bar_kJ_per_mol": {"298 K": 60, "500 K": 28, "700 K": -4}, "D3(BJ)_dispersion's_part_of_PBE0's_value_kJ_per_mol": 16.6}, "barrier": {"path": "One step, in the reactant's spin, in which a hydrogen moves from the ligand's β carbon to the centre, through a four-membered ring. No other mechanism was searched, and one may be faster.", "no_result": "The learned potential OrbMol-v2 found a saddle point, but neither PBE0-D3(BJ) nor ωB97M-V gave one from it that joins these reactants and products. That doesn't show that there is none."}, "species": [{"species": "Mo(NtBu)2Et2", "name": "bis(tert-butylimido)diethylmolybdenum", "formula": "C12H28MoN2", "spin": "singlet", "starts_relaxed": {"by the learned potential": 52, "by DFT, until clearly higher": 2}, "in_PBE0-D3(BJ)": {"bonds_to_the_centre": [{"ligand": "NtBu", "count": 2, "distances_Å": {"Mo–N": 1.729}, "bond_order": 1.89, "relaxed_force_constant_N_per_m": 675, "ligand's_intrinsic_charge_e": -0.35}, {"ligand": "Et", "count": 2, "distances_Å": {"Mo–C": 2.124}, "bond_order": 0.8, "relaxed_force_constant_N_per_m": 201, "ligand's_intrinsic_charge_e": -0.3}], "angles_degrees": {"C–Mo–C": [116], "C–Mo–N": [106, 108], "N–Mo–N": [114]}, "centre's_charge_e": {"intrinsic": 1.29, "Bader": 2.07}, "dipole_moment_D": 0.69, "highest_filled_level_eV": -6.31, "orbital_gap_eV": 5.08, "zero_point_energy_kJ_per_mol": 1001.7, "entropy_at_298_K_J_per_mol_K": 638, "strongest_harmonic_infrared_bands_[cm⁻¹,km/mol]": [[1246, 67], [1278, 347], [1330, 163], [3050, 159], [3135, 252]], "atoms_Å": "Mo 0.000 0.000 0.000; C 2.586 -0.028 -2.819; C 2.737 -0.548 -1.391; C 2.812 -2.072 -1.384; C 3.997 0.038 -0.752; N 1.612 -0.113 -0.615; H 2.520 1.061 -2.820; H 3.443 -0.326 -3.428; H 1.679 -0.425 -3.275; H 2.884 -2.444 -0.361; H 1.921 -2.500 -1.843; H 3.686 -2.416 -1.942; H 3.942 1.127 -0.736; H 4.101 -0.316 0.275; H 4.884 -0.258 -1.316; C -3.115 -2.171 -1.462; C -1.588 -2.218 -1.511; C -1.088 -3.544 -0.939; C -1.109 -2.045 -2.950; N -1.091 -1.143 -0.702; H -3.464 -2.275 -0.433; H -3.542 -2.979 -2.059; H -3.478 -1.219 -1.852; H -1.470 -4.383 -1.524; H -1.421 -3.659 0.094; H 0.002 -3.577 -0.951; H -1.509 -2.838 -3.586; H -0.021 -2.080 -2.997; H -1.438 -1.082 -3.345; C 0.125 2.932 0.318; C -0.684 1.944 -0.514; H 0.158 2.657 1.379; H 1.158 2.989 -0.029; H -0.297 3.942 0.281; H -1.749 1.979 -0.256; H -0.603 2.154 -1.582; C -1.298 -0.100 2.648; C 0.067 -0.458 2.073; H -1.294 -0.098 3.743; H -1.631 0.900 2.346; H -2.064 -0.805 2.319; H 0.328 -1.499 2.269; H 0.861 0.163 2.505"}}, {"species": "Mo(NtBu)2HEt", "name": "bis(tert-butylimido)(ethyl)hydridomolybdenum", "formula": "C10H24MoN2", "spin": "singlet", "starts_relaxed": {"by the learned potential": 40, "by DFT, until clearly higher": 2}, "in_PBE0-D3(BJ)": {"bonds_to_the_centre": [{"ligand": "NtBu", "count": 2, "distances_Å": {"Mo–N": 1.728}, "bond_order": 1.89, "relaxed_force_constant_N_per_m": 683, "ligand's_intrinsic_charge_e": -0.34}, {"ligand": "H", "count": 1, "distances_Å": {"Mo–H": 1.72}, "bond_order": 0.74, "relaxed_force_constant_N_per_m": 197, "ligand's_intrinsic_charge_e": -0.24}, {"ligand": "Et", "count": 1, "distances_Å": {"Mo–C": 2.129}, "bond_order": 0.76, "relaxed_force_constant_N_per_m": 220, "ligand's_intrinsic_charge_e": -0.22}], "angles_degrees": {"C–Mo–H": [124], "C–Mo–N": [108], "H–Mo–N": [101], "N–Mo–N": [114]}, "centre's_charge_e": {"intrinsic": 1.14, "Bader": 1.99}, "dipole_moment_D": 1.07, "highest_filled_level_eV": -6.69, "orbital_gap_eV": 6.11, "zero_point_energy_kJ_per_mol": 852.9, "entropy_at_298_K_J_per_mol_K": 571, "strongest_harmonic_infrared_bands_[cm⁻¹,km/mol]": [[1276, 369], [1331, 125], [1863, 146], [3050, 157], [3132, 149]], "atoms_Å": "Mo 0.000 0.000 0.000; C 3.023 -1.032 -2.140; C 2.248 0.285 -2.149; C 3.210 1.463 -2.011; C 1.438 0.416 -3.437; N 1.360 0.301 -1.022; H 2.337 -1.876 -2.218; H 3.721 -1.068 -2.980; H 3.587 -1.133 -1.213; H 2.657 2.403 -1.995; H 3.779 1.383 -1.084; H 3.911 1.484 -2.849; H 0.749 -0.423 -3.540; H 0.854 1.338 -3.424; H 2.100 0.432 -4.305; C -2.441 -1.271 -2.657; C -1.774 -2.065 -1.536; C -2.825 -2.831 -0.734; C -0.746 -3.035 -2.113; N -1.116 -1.147 -0.651; H -3.157 -0.561 -2.243; H -2.966 -1.944 -3.339; H -1.695 -0.711 -3.222; H -3.355 -3.538 -1.375; H -3.550 -2.139 -0.303; H -2.353 -3.384 0.079; H -1.231 -3.760 -2.770; H -0.241 -3.575 -1.310; H 0.007 -2.494 -2.687; H -0.883 1.465 -0.175; C 0.111 0.502 2.465; C 0.712 -0.739 1.866; H 0.840 1.176 2.911; H -0.401 1.178 1.690; H -0.698 0.309 3.168; H 0.244 -1.666 2.181; H 1.793 -0.799 1.936"}}, {"species": "C2H4", "name": "ethylene", "formula": "C2H4", "smiles": "C=C", "spin": "singlet"}], "run_times": ["search over shapes, conformers and spins, with the learned potential OrbMol-v2, 3 runs (6 to 43 atoms): 14 to 777 s each on 4 vCPUs (AMD EPYC).", "PBE0-D3(BJ) relaxations and vibrations, in the DFT code, 2 runs (37 to 43 atoms): 480 to 628 s each on 16 vCPUs (AMD EPYC).", "single points in four functionals, with PBE0's charges and bond orders, in the DFT code, 2 runs (37 to 43 atoms): 197 to 276 s each on 16 vCPUs (AMD EPYC).", "PBE0-D3(BJ) relaxations and vibrations, in the DFT code (6 atoms): 10 s on 4 vCPUs (AMD EPYC).", "single points in four functionals, with PBE0's charges and bond orders, in the DFT code (6 atoms): 17 s on 4 vCPUs (AMD EPYC).", "PBE0 single points without and with spin–orbit coupling, in the DFT code, 2 runs (37 to 43 atoms): 40 to 47 s each on 16 vCPUs (AMD EPYC).", "CCSD(T) in a triple-zeta basis, and MP2 in a quadruple-zeta one, in the DFT code (43 atoms): 254 s on one H100.", "CCSD(T) in a triple-zeta basis, and MP2 in a quadruple-zeta one, in the DFT code (37 atoms): 87 s on one H200.", "PBE0 single points without and with spin–orbit coupling, in the DFT code (6 atoms): 3 s on 4 vCPUs (AMD EPYC).", "CCSD(T) in a triple-zeta basis, and MP2 in a quadruple-zeta one, in the DFT code (6 atoms): 5 s on 4 vCPUs (AMD EPYC).", "search for the saddle point, with the learned potential OrbMol-v2 (43 atoms): 3,902 s on 4 vCPUs (AMD EPYC).", "PBE0-D3(BJ) saddle search and vibrations, in the DFT code (43 atoms): 1,591 s on 16 vCPUs (AMD EPYC).", "ωB97M-V saddle search, relaxations and vibrations, in the DFT code (43 atoms): 322 s on 32 vCPUs (AMD EPYC)."]}